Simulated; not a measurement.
{"formula": "Y2PS", "space_group": "R-3m", "property": "relaxed structure and formation energy", "method": {"name": "r²SCAN", "program": "dft", "known_error": "On compounds other than oxides and halides in our tests, it missed measured formation enthalpies by 0.06 eV per atom and volumes by 1.6% on average. Its competing phases and elements may have used any of our builds. Put on one zero, their energies agreed within 0.13 meV per atom in nine of ten, but about one magnetic run in fifty ended in another state."}, "notes": ["A learned potential took the relaxation's first steps, and DFT finished it. No distortion of lower symmetry was looked for, except any that an order of spins or orbitals brings, so the crystal may be unstable against one.", "The hull is built from a list of measured and predicted phases of these elements, in the same method. Most of those were relaxed by a learned potential and then loosely by DFT, which in a few left the potential's cell as it was.", "In our tests the cohesive energies of 22 transition metals missed by 0.4 eV per atom on average, and a compound carries its elements' errors in proportion.", "The states at the Fermi level are averaged over about 0.1 eV.", "The formation energy is relative to hcp Y (ferromagnetic in r²SCAN, unlike the real metal; the moments lower that metal by about 40 meV per Y atom), black P (measured enthalpies usually start from red P or else from white P, which lies higher) and orthorhombic S₈.", "Our list of phases has no other structure of this formula, so none was compared.", "The relaxed crystal is itself among the listed phases, one from the Materials Project."], "values": {"formation_energy_eV_per_atom": -2.142, "energy_above_hull_meV_per_atom": 0, "cohesive_energy_eV_per_atom": 5.79, "band_gap_eV": 0.0, "states_at_fermi_level_per_eV_per_atom": 0.31, "unenhanced_sommerfeld_coefficient_mJ_per_K2_per_mol_of_atoms": 0.74, "density_g_per_cm3": 4.53, "volume_Å3_per_atom": 22.08, "magnetic_order": "none", "dimensions_of_bonding": 3, "is_polar": false, "nearest_neighbours_Å": {"Y–P": 2.77, "Y–S": 2.84}, "neighbours": {"Y": "3 P at 2.77 Å and 3 S at 2.84 Å [YP₃S₃ octahedron]", "P": "6 Y at 2.77 Å", "S": "6 Y at 2.84 Å"}, "shortest_distances_of_other_pairs_Å": {"Y–Y": 3.87}, "lowest_mixture_of_other_formulas": [{"formula": "Y3PS2", "space_group": "Immm", "share_of_atoms": 0.5, "formation_energy_eV_per_atom": -2.194, "structure_is_from": "Alexandria"}, {"formula": "Y3P2S", "space_group": "Immm", "share_of_atoms": 0.5, "formation_energy_eV_per_atom": -2.08, "structure_is_from": "OQMD"}], "energy_above_that_mixture_meV_per_atom": -5}, "structure": {"cell": {"a": 3.965, "c": 19.459}, "sites": [["Y", "6c", 0, 0, 0.253], ["P", "3a", 0, 0, 0], ["S", "3b", 0, 0, 0.5]], "relaxed_in": "r²SCAN", "before_relaxation": {"source": "a calculated one from the Materials Project", "space_group": "R-3m", "cell": {"a": 3.968, "c": 19.414}, "sites": [["Y", "6c", 0, 0, 0.2529], ["P", "3a", 0, 0, 0], ["S", "3b", 0, 0, 0.5]]}}, "notes_on_the_results": {"notes": ["Through its 3 P and 3 S, Y shares edges with 12 Y, and corners with 6 Y (Y–P/S–Y 180°).", "No lower state came from starting with parallel spins."]}, "run_times": {"relaxation_and_ground_state": ["r²SCAN single point, 4 runs (4 atoms): from 5 s (108 k-points, spin-polarised) to 8 s (392 k-points, spin-polarised, light settings) on 4 vCPUs (AMD EPYC), summing to 26 s.", "r²SCAN relaxation (4 atoms, 500 k-points, 4 steps): 11 s on 4 vCPUs (AMD EPYC).", "r²SCAN relaxation (4 atoms, 2,704 k-points, 4 steps): 9 s on 16 vCPUs (AMD EPYC).", "r²SCAN single point with band energies (4 atoms, 500 k-points, bands at 266 k-points): 17 s on 4 vCPUs (AMD EPYC).", "Together these used 6.0 vCPU-minutes."]}}